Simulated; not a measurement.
{"formula": "C15H22N2", "space_group": "P2_1", "property": "orbital make-up of the electronic states", "method": {"name": "r²SCAN+rVV10, with Löwdin's projections of the states", "program": "our DFT code", "known_error": "In our tests on 61 crystals, our DFT code and VASP agreed within 0.05 eV on a centre and 1 point on a share nine times in ten, but another choice of orbitals often changes a share by 10 to 60% of itself, and typically moves a centre by 0.1 eV, or by 0.3 for an early metal's d and 0.7 for a metal's p."}, "notes": ["Our DFT code projects the states on free atoms' orbitals, made orthogonal by Löwdin's method, and our own script averages over energy, so counts and shares are approximate.", "A shell's centre is the mean energy of the middle 80% of its filled states, over all its element's atoms, and its marks are the means around their 10% and 90% points. Its count includes its share of the bonds, so a formally empty shell has one too.", "What a shell has below the lowest energy that is counted, as in the 2s bands of N, O and F, is left out, so its count can be short.", "Energies are from the valence-band top, and states are counted down to −12 eV. A shell may have gaps between its marks, so its centre is a mean and needn't be a level. Weight in a distant band can pull a mark far out, and the centre too.", "The shares of the highest filled and the lowest empty state are means over any states that are degenerate with them. Those within 0.3 eV can differ, since a flatter band nearby can outweigh that state.", "The rest of the states lies in shells that aren't named, such as most elements' outer s, or in no orbital, as between the atoms.", "The remaining notes are on the crystal's structure and ground state.", "In a crystal of molecules, the gap in r²SCAN+rVV10 was typically 35 to 45% narrower than by G₀W₀ in our tests."], "structure": {"cell": {"a": 8.461, "b": 7.996, "c": 9.73, "beta": 94.58}, "sites": [["C", "2a", 0.0402, 0, 0.2319], ["C", "2a", 0.0763, 0.6276, 0.7868], ["C", "2a", 0.0857, 0.9389, 0.3642], ["C", "2a", 0.1121, 0.9368, 0.118], ["C", "2a", 0.1944, 0.4348, 0.3745], ["C", "2a", 0.2012, 0.8164, 0.3811], ["C", "2a", 0.227, 0.8142, 0.137], ["C", "2a", 0.248, 0.421, 0.128], ["C", "2a", 0.2744, 0.7518, 0.2685], ["C", "2a", 0.3163, 0.1031, 0.6498], ["C", "2a", 0.3245, 0.4536, 0.2742], ["C", "2a", 0.4117, 0.1128, 0.8992], ["C", "2a", 0.4277, 0.3632, 0.7494], ["C", "2a", 0.4462, 0.1721, 0.7545], ["C", "2a", 0.4464, 0.3166, 0.3114], ["H", "2a", 0.0321, -0.0106, 0.4527], ["H", "2a", 0.0779, 0.9828, 0.0153], ["H", "2a", 0.0914, 0.5128, 0.3452], ["H", "2a", 0.1542, 0.3051, 0.3738], ["H", "2a", 0.1518, 0.509, 0.1023], ["H", "2a", 0.2043, 0.1665, 0.6646], ["H", "2a", 0.1975, 0.2952, 0.1227], ["H", "2a", 0.2403, 0.4664, 0.4793], ["H", "2a", 0.2382, 0.7704, 0.4833], ["H", "2a", 0.2799, 0.7662, 0.0476], ["H", "2a", 0.293, 0.1547, 0.9197], ["H", "2a", 0.296, 0.9701, 0.6623], ["H", "2a", 0.3045, 0.3936, 0.7634], ["H", "2a", 0.3328, 0.4306, 0.0498], ["H", "2a", 0.3471, 0.1273, 0.5449], ["H", "2a", 0.3845, 0.1966, 0.3042], ["H", "2a", 0.4126, 0.977, 0.9076], ["H", "2a", 0.4563, 0.4133, 0.6499], ["H", "2a", 0.4588, 0.8105, 0.7577], ["H", "2a", 0.4946, 0.1646, 0.9799], ["H", "2a", 0.4986, 0.3305, 0.417], ["H", "2a", 0.501, 0.4278, 0.8299], ["N", "2a", 0.1706, 0.7322, 0.8028], ["N", "2a", 0.3933, 0.6267, 0.2913]], "relaxed_in": "r²SCAN+rVV10", "starting_structure": "a measured one from the Crystallography Open Database"}, "values": {"filled_shells": {"C 2p": {"electrons_per_atom": 2.9, "centre_eV": -5.09, "lower_mark_eV": -8.9, "upper_mark_eV": -2.4}, "H 1s": {"electrons_per_atom": 0.6, "centre_eV": -5.13, "lower_mark_eV": -8.6, "upper_mark_eV": -3.2}, "N 2p": {"electrons_per_atom": 3.6, "centre_eV": -3.96, "lower_mark_eV": -8.6, "upper_mark_eV": -0.1}}, "shares_within_0.3_eV_of_the_valence_band_top_percent": {"N 2p": 67, "C 2p": 22, "H 1s": 3, "the rest": 8}, "shares_within_0.3_eV_of_the_conduction_band_bottom_percent": {"C 2p": 78, "N 2p": 17, "H 1s": 1, "the rest": 5}, "shares_of_the_highest_filled_state_percent": {"N 2p": 66, "C 2p": 23, "H 1s": 3, "the rest": 8}, "shares_of_the_lowest_empty_state_percent": {"C 2p": 76, "N 2p": 17, "H 1s": 2, "the rest": 6}}, "ground_state": {"method": "r²SCAN+rVV10", "program": "our DFT code", "energy_above_hull_meV_per_atom": 140, "magnetic_order": "none"}, "notes_on_the_results": {"notes": ["The remaining notes are on the crystal's structure and ground state.", "Its volume ends 6% smaller than in the measured structure from which it began. The calculation leaves out thermal and zero-point expansion."]}, "run_times": {"this_property": ["Our DFT code, r²SCAN+rVV10 single point with density of states (78 atoms, 36 k-points, 294-point k-mesh for the density of states): 2.5 min on 16 vCPUs (AMD EPYC)."]}}